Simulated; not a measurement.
{"material": "Sn(100) on YSi(111) (CrB structure)", "family": "metal films on ceramics with which they would react", "design": {"metal": "Sn(100)", "substrate": "YSi(111)"}, "interface": "Sn(100) on YSi(111) (CrB structure)", "metal_structure": "β-tin", "model": "A clean film on a clean face, at 0 K. It is strained to a common cell with at least six of its atoms to a layer, and never to a smaller one or a multiple of that, even where the two lattices match, so it usually meets the face at many different sites. The work of adhesion is the work to part them, or twice the metal's surface energy if that is less. The contact angle follows from it by the Young–Dupré equation.", "method": "r²SCAN+rVV10 with PAW at 450 eV, in the DFT code. The learned potential PET-MAD searched for the face's reconstruction and the film's placing, and DFT relaxed the lowest that it found, with the ceramic's lower half held and the film's outer layers rigid. There is no dipole correction. Each material's crystal and surface energy, and an insulator's band edges, were calculated once beforehand, and aren't among this design's timed runs.", "check_against_measurements": {"summary": "This method failed its check. On 45 pairs that would react, changes in the work of adhesion were 1.3 J/m² from those of liquid drops, mostly read at second hand, where 0.45 was allowed and predicting none gives 0.94. Under half of the large changes had the right sign. The drops' works were divided by 0.78, for temperature. A real drop lies on the products of its reaction, while this film lies on the unreacted crystal. The angle was not scored, and the height and any barrier are unchecked.", "properties": {}}, "work_of_adhesion_J_per_m2": 1.19, "work_to_part_J_per_m2": 1.54, "work_to_part_before_sides_relax_J_per_m2": 1.72, "work_to_part_by_PET_MAD_J_per_m2": 1.24, "given_back_as_sides_relax_J_per_m2": {"film": 0.08, "ceramic": 0.1}, "contact_angle_degrees": 0, "metal_surface_energy_J_per_m2": 0.59, "ceramic_surface_energy_mean_of_both_faces_J_per_m2": 1.32, "first_layer_above_highest_ceramic_atom_angstrom": 2.43, "first_layer_to_nearest_ceramic_atom": {"Sn–Si": {"least_angstrom": 2.67, "mean_angstrom": 3.24, "film_atoms": 14, "film_atoms_near_the_least": 4, "near_means_within_angstrom": 0.35}, "Sn–Y": {"least_angstrom": 3.08, "mean_angstrom": 3.25, "film_atoms": 14, "film_atoms_near_the_least": 12, "near_means_within_angstrom": 0.35}}, "in_the_top_angstrom_of_a_cell_of_the_bare_face": "2 Si and 2 Y", "area_angstrom2": 125.4, "film_principal_strains": [-0.0014, -0.0313], "angle_as_laid_between_film_shortest_in_plane_bond_and_face_shortest_repeat_degrees": 15.1, "k_mesh": [5, 1, 1], "crystals": ["YSi is indexed in Cmcm, with a = 4.275 Å, b = 10.536 Å, c = 3.833 Å, as DFT relaxed it. It started from the Materials Project's entry mp-9972, which PET-MAD relaxed first."], "structure_relaxed_by_PET_MAD": {"cell_angstrom": [[1.607, 5.512, 0.0], [-21.133, 5.512, 0.0], [0.0, 0.0, 28.837]], "elements": ["Si", "Si", "Si", "Si", "Y", "Y", "Y", "Y", "Y", "Y", "Y", "Y", "Si", "Si", "Si", "Si", "Si", "Si", "Si", "Si", "Y", "Y", "Y", "Y", "Y", "Y", "Y", "Y", "Si", "Si", "Si", "Si", "Si", "Si", "Si", "Si", "Y", "Y", "Y", "Y", "Y", "Y", "Y", "Y", "Si", "Si", "Si", "Si", "Sn", "Sn", "Sn", "Sn", "Sn", "Sn", "Sn", "Sn", "Sn", "Sn", "Sn", "Sn", "Sn", "Sn", "Sn", "Sn", "Sn", "Sn", "Sn", "Sn", "Sn", "Sn", "Sn", "Sn", "Sn", "Sn", "Sn", "Sn", "Sn", "Sn", "Sn", "Sn", "Sn", "Sn", "Sn", "Sn", "Sn", "Sn", "Sn", "Sn", "Sn", "Sn", "Sn", "Sn", "Sn", "Sn", "Sn", "Sn", "Sn", "Sn", "Sn", "Sn", "Sn", "Sn", "Sn", "Sn"], "positions_angstrom": [[-15.274, 5.242, 5.5], [-9.588, 5.242, 5.5], [-3.903, 5.242, 5.5], [-19.351, 10.754, 5.5], [-9.452, 8.164, 5.73], [-5.375, 2.652, 5.73], [0.31, 2.652, 5.73], [-15.138, 8.164, 5.73], [-12.422, 5.959, 6.313], [-6.736, 5.959, 6.313], [-1.051, 5.959, 6.313], [-18.107, 5.959, 6.313], [-12.334, 8.922, 6.362], [-8.256, 3.41, 6.362], [-2.571, 3.41, 6.362], [-18.019, 8.922, 6.362], [-13.776, 7.999, 8.264], [-8.091, 7.999, 8.264], [-4.013, 2.487, 8.264], [-19.461, 7.999, 8.264], [-15.213, 5.427, 8.443], [-9.528, 5.427, 8.443], [-3.843, 5.427, 8.443], [-19.291, 10.94, 8.443], [-12.478, 3.282, 8.975], [-6.776, 3.291, 9.036], [-1.108, 3.282, 8.98], [-16.538, 8.803, 9.034], [-12.336, 6.234, 9.186], [-6.627, 6.24, 9.209], [-2.573, 0.722, 9.186], [-17.996, 6.242, 9.212], [-13.738, 5.322, 11.014], [-8.069, 5.344, 10.977], [-2.367, 5.324, 11.02], [-19.438, 5.344, 10.981], [-13.627, 8.24, 11.389], [-9.564, 2.755, 11.232], [-3.865, 2.728, 11.399], [-19.325, 8.269, 11.23], [-10.905, 6.071, 11.753], [-5.211, 6.124, 11.866], [-1.138, 0.56, 11.75], [-16.578, 6.124, 11.871], [-12.342, 3.503, 11.76], [-6.695, 3.603, 11.936], [-0.972, 3.504, 11.773], [-16.454, 9.115, 11.933], [-16.141, 10.396, 14.538], [-18.974, 11.458, 14.396], [-22.081, 12.285, 14.423], [-24.958, 12.961, 14.422], [-27.946, 13.651, 14.241], [-31.002, 14.669, 14.263], [-34.173, 15.434, 14.239], [-18.129, 8.107, 14.232], [-21.176, 9.128, 14.263], [-24.355, 9.898, 14.23], [-27.451, 10.384, 14.542], [-30.288, 11.443, 14.382], [-33.363, 12.346, 14.441], [-36.261, 12.962, 14.42], [-15.494, 7.484, 17.399], [-18.511, 8.27, 17.355], [-21.537, 9.119, 17.457], [-24.562, 9.847, 17.31], [-27.6, 10.639, 17.493], [-30.599, 11.464, 17.347], [-33.606, 12.249, 17.39], [-15.817, 10.565, 17.485], [-18.862, 11.367, 17.358], [-21.851, 12.193, 17.369], [-24.884, 12.904, 17.412], [-27.91, 13.7, 17.361], [-30.907, 14.539, 17.457], [-33.942, 15.315, 17.313], [-16.39, 10.712, 20.403], [-19.409, 11.5, 20.403], [-22.428, 12.287, 20.403], [-25.447, 13.075, 20.403], [-28.466, 13.862, 20.403], [-31.485, 14.65, 20.403], [-34.504, 15.437, 20.403], [-17.948, 8.153, 20.403], [-20.968, 8.941, 20.403], [-23.987, 9.728, 20.403], [-27.006, 10.516, 20.403], [-30.025, 11.303, 20.403], [-33.044, 12.091, 20.403], [-36.063, 12.878, 20.403], [-15.684, 7.563, 23.337], [-18.703, 8.35, 23.337], [-21.722, 9.138, 23.337], [-24.741, 9.925, 23.337], [-27.76, 10.712, 23.337], [-30.779, 11.5, 23.337], [-33.798, 12.288, 23.337], [-15.635, 10.516, 23.337], [-18.654, 11.303, 23.337], [-21.673, 12.091, 23.337], [-24.692, 12.878, 23.337], [-27.711, 13.666, 23.337], [-30.73, 14.453, 23.337], [-33.75, 15.24, 23.337]]}, "structure_relaxed_by_DFT": {"cell_angstrom": [[1.607, 5.512, 0.0], [-21.133, 5.512, 0.0], [0.0, 0.0, 28.837]], "elements": ["Si", "Si", "Si", "Si", "Y", "Y", "Y", "Y", "Y", "Y", "Y", "Y", "Si", "Si", "Si", "Si", "Si", "Si", "Si", "Si", "Y", "Y", "Y", "Y", "Y", "Y", "Y", "Y", "Si", "Si", "Si", "Si", "Si", "Si", "Si", "Si", "Y", "Y", "Y", "Y", "Y", "Y", "Y", "Y", "Si", "Si", "Si", "Si", "Sn", "Sn", "Sn", "Sn", "Sn", "Sn", "Sn", "Sn", "Sn", "Sn", "Sn", "Sn", "Sn", "Sn", "Sn", "Sn", "Sn", "Sn", "Sn", "Sn", "Sn", "Sn", "Sn", "Sn", "Sn", "Sn", "Sn", "Sn", "Sn", "Sn", "Sn", "Sn", "Sn", "Sn", "Sn", "Sn", "Sn", "Sn", "Sn", "Sn", "Sn", "Sn", "Sn", "Sn", "Sn", "Sn", "Sn", "Sn", "Sn", "Sn", "Sn", "Sn", "Sn", "Sn", "Sn", "Sn"], "positions_angstrom": [[-15.274, 5.242, 5.5], [-9.588, 5.242, 5.5], [-3.903, 5.242, 5.5], [-19.351, 10.754, 5.5], [-9.452, 8.164, 5.73], [-5.375, 2.652, 5.73], [0.31, 2.652, 5.73], [-15.138, 8.164, 5.73], [-12.422, 5.959, 6.313], [-6.736, 5.959, 6.313], [-1.051, 5.959, 6.313], [-18.107, 5.959, 6.313], [-12.334, 8.922, 6.362], [-8.256, 3.41, 6.362], [-2.571, 3.41, 6.362], [-18.019, 8.922, 6.362], [-13.776, 7.999, 8.264], [-8.091, 7.999, 8.264], [-4.013, 2.487, 8.264], [-19.461, 7.999, 8.264], [-15.213, 5.427, 8.443], [-9.528, 5.427, 8.443], [-3.843, 5.427, 8.443], [-19.291, 10.94, 8.443], [-12.475, 3.272, 8.963], [-6.776, 3.276, 9.018], [-1.105, 3.273, 8.975], [-16.538, 8.787, 9.014], [-12.338, 6.225, 9.189], [-6.632, 6.221, 9.217], [-2.573, 0.713, 9.19], [-18.0, 6.22, 9.219], [-13.744, 5.292, 11.029], [-8.071, 5.32, 11.0], [-2.375, 5.29, 11.035], [-19.438, 5.317, 11.005], [-13.622, 8.201, 11.368], [-9.567, 2.718, 11.239], [-3.861, 2.688, 11.381], [-19.325, 8.231, 11.236], [-10.901, 6.038, 11.749], [-5.208, 6.088, 11.882], [-1.135, 0.52, 11.747], [-16.571, 6.091, 11.888], [-12.357, 3.475, 11.757], [-6.69, 3.565, 11.922], [-0.991, 3.473, 11.787], [-16.44, 9.076, 11.913], [-16.174, 10.443, 14.526], [-19.004, 11.427, 14.383], [-22.11, 12.281, 14.389], [-24.975, 13.017, 14.407], [-27.972, 13.643, 14.246], [-31.066, 14.589, 14.295], [-34.171, 15.42, 14.223], [-18.13, 8.121, 14.233], [-21.169, 9.09, 14.291], [-24.319, 9.91, 14.215], [-27.443, 10.408, 14.536], [-30.301, 11.321, 14.35], [-33.384, 12.273, 14.423], [-36.271, 12.994, 14.406], [-15.569, 7.486, 17.331], [-18.583, 8.274, 17.26], [-21.606, 9.142, 17.347], [-24.647, 9.842, 17.23], [-27.678, 10.673, 17.415], [-30.657, 11.478, 17.278], [-33.666, 12.256, 17.313], [-15.746, 10.535, 17.392], [-18.792, 11.323, 17.312], [-21.77, 12.162, 17.282], [-24.812, 12.84, 17.337], [-27.828, 13.664, 17.273], [-30.82, 14.508, 17.351], [-33.873, 15.283, 17.227], [-16.39, 10.708, 20.284], [-19.409, 11.495, 20.284], [-22.428, 12.282, 20.284], [-25.447, 13.07, 20.284], [-28.466, 13.857, 20.284], [-31.485, 14.645, 20.284], [-34.504, 15.432, 20.284], [-17.948, 8.148, 20.284], [-20.967, 8.936, 20.284], [-23.986, 9.723, 20.284], [-27.005, 10.511, 20.284], [-30.024, 11.298, 20.284], [-33.043, 12.086, 20.284], [-36.062, 12.873, 20.284], [-15.684, 7.558, 23.218], [-18.703, 8.345, 23.218], [-21.722, 9.133, 23.218], [-24.741, 9.92, 23.218], [-27.76, 10.708, 23.218], [-30.779, 11.495, 23.218], [-33.798, 12.282, 23.218], [-15.635, 10.511, 23.218], [-18.654, 11.298, 23.218], [-21.673, 12.086, 23.218], [-24.692, 12.873, 23.218], [-27.711, 13.661, 23.218], [-30.73, 14.448, 23.218], [-33.749, 15.236, 23.218]]}, "work_of_adhesion_is_capped": "The calculated work to part is larger than the metal's own work of cohesion, so the work of adhesion is the latter. The work to part is the interface's, and a margin of under about 0.1 J/m² doesn't settle which would break first.", "notes_on_the_results": {"warnings": ["By PET-MAD's energies of known phases, these two would react, by 0.03 eV an atom. This is their contact before any new phase has grown."]}, "run_times": ["search of a film's placings with PET-MAD (104 atoms): 72 s on 16 vCPUs (AMD EPYC).", "r²SCAN+rVV10 relaxation of a slab, 5 runs (48 to 104 atoms): 32 to 447 s each on 16 vCPUs (AMD EPYC, Intel Xeon)."]}